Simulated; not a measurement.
{"formula": "C14H17BrN2", "space_group": "P2_1", "property": "spin–orbit splittings at the band edges", "method": {"name": "r²SCAN with spin–orbit coupling", "program": "dft", "known_error": "In our tests on 11 semiconductors with no atom heavier than tellurium, r²SCAN's split-off energies were typically 5% under the measured ones (in Carrier and Wei, arXiv:cond-mat/0403409), while its gaps are usually too narrow, and its spin splittings have had only one test against measurement (Sakano et al., arXiv:1205.3005)."}, "notes": ["The bands, and so the gap, were made self-consistent with spin–orbit coupling, with no atom moved.", "Coordinates of k are in the reciprocal axes of the conventional cell.", "The remaining notes are on the crystal's structure and ground state.", "In a crystal of molecules, the gap in r²SCAN+rVV10 was typically 35 to 45% narrower than by G₀W₀ in our tests."], "values": {"r²SCAN_gap_without_the_coupling_eV": 3.93, "r²SCAN_gap_with_the_coupling_eV": 3.87, "valence_top_at": "Γ", "conduction_bottom_at": "Γ", "valence_spin_splitting_meV": 0, "valence_spin_splitting_coefficient_α_eV_Å": "under 0.05", "conduction_spin_splitting_meV": 0, "conduction_spin_splitting_coefficient_α_eV_Å": "under 0.05"}, "structure": {"cell": {"a": 6.092, "b": 7.743, "c": 13.931, "beta": 96.41}, "sites": [["C", "2a", -0.0087, 0, 0.0805], ["C", "2a", 0.0686, 0.9848, 0.178], ["C", "2a", 0.1313, 0.9658, 0.0103], ["C", "2a", 0.2824, 0.5146, 0.2321], ["C", "2a", 0.2865, 0.9356, 0.2064], ["C", "2a", 0.2891, 0.904, 0.7111], ["C", "2a", 0.3108, 0.7511, 0.3551], ["C", "2a", 0.3474, 0.9136, 0.0381], ["C", "2a", 0.3704, 0.3784, 0.184], ["C", "2a", 0.378, 0.9246, 0.3119], ["C", "2a", 0.3769, 0.0416, 0.6635], ["C", "2a", 0.4079, 0.5979, 0.3083], ["C", "2a", 0.4144, 0.8233, 0.7878], ["C", "2a", 0.4234, 0.898, 0.1355], ["H", "2a", 0.0398, 0.5147, 0.7673], ["H", "2a", 0.0729, 0.9803, 0.9344], ["H", "2a", 0.1144, 0.5576, 0.2109], ["H", "2a", 0.1772, 0.541, 0.9413], ["H", "2a", 0.1305, 0.7411, 0.3469], ["H", "2a", 0.1227, 0.8606, 0.6869], ["H", "2a", 0.1563, 0.0622, 0.385], ["H", "2a", 0.2706, 0.3132, 0.1255], ["H", "2a", 0.2804, 0.8417, 0.4919], ["H", "2a", 0.2747, 0.1042, 0.6046], ["H", "2a", 0.3455, 0.1809, 0.3423], ["H", "2a", 0.3469, 0.6346, 0.4908], ["H", "2a", 0.3462, 0.7165, 0.8251], ["H", "2a", 0.4078, 0.3568, 0.8429], ["H", "2a", 0.4569, 0.8864, 0.9838], ["H", "2a", 0.4412, 0.4238, 0.6845], ["H", "2a", 0.4573, 0.2882, 0.522], ["N", "2a", 0.3184, 0.0655, 0.3735], ["N", "2a", 0.378, 0.7538, 0.4613], ["Br", "2a", 0.1163, 0.407, 0.5076]], "relaxed_in": "r²SCAN+rVV10", "starting_structure": "a measured one from the Crystallography Open Database"}, "ground_state": {"method": "r²SCAN+rVV10", "program": "dft", "energy_above_hull_meV_per_atom": 138, "magnetic_order": "none"}, "notes_on_the_results": {"notes": ["Without the coupling, neither edge is a threefold level that lies clear of the other bands, so no split-off energy is given.", "Spins at the valence edge: the band's two branches lie within 1 meV of each other. Near the zone-boundary point k = (0, 0, 0.5) they have no splitting that is linear in k, or one with a coefficient under 0.05 eV Å. The fit gives about 0.024, which is too small to be resolved here.", "Spins at the conduction edge: the band's two branches lie within 1 meV of each other. Near Γ they have no splitting that is linear in k, or one with a coefficient under 0.05 eV Å.", "The remaining notes are on the crystal's structure and ground state.", "Its volume ends 6% smaller than in the measured structure from which it began. The calculation leaves out thermal and zero-point expansion."]}, "run_times": {"this_property": ["r²SCAN single point, 2 runs (68 atoms): 12 s (16 k-points) and 17 s (60 k-points) on 16 vCPUs (AMD EPYC).", "r²SCAN single point with band energies, 2 runs (68 atoms, 16 k-points): 22 s (bands at 16 k-points) and 31 s (bands at 55 k-points) on 16 vCPUs.", "r²SCAN+SOC single point with band energies (68 atoms, 16 k-points, with a search for the band edges over many further k-points): 2.0 min on 16 vCPUs (AMD EPYC).", "Together these used 54 vCPU-minutes."]}}